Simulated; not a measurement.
{"formula": "B2AsP", "space_group": "P-4m2", "property": "surface energy and band edges", "of": {"face": "(1 0 0)", "terminations": ["BAs, with BP at 1.65 Å beneath it as cut", "BP, with BAs at 1.65 Å beneath it as cut"]}, "method": {"name": "r²SCAN on a slab, with HSE06 for the band edges that are marked so", "program": "dft", "known_error": "In our tests on ten faces, ionisation energies were on average 0.4 eV off in HSE06 and 0.8 in r²SCAN, and up to 1.1 and 1.7 too low (MgO), and seven faces' affinities 0.3 and 0.4 eV off on average, and up to 0.9 and 1.2; the surface energy is untested."}, "notes": ["The band edges are the crystal's own, and leave out the face's states in the gap, which either side may hold.", "The cut breaks 6.5 B–As (2.05 Å) and 6.5 B–P (1.98 Å) bonds per nm², for the two new faces together.", "The slab's two sides differ, so its energy and stress are their means, and any pair of numbers is in the order of the terminations.", "The slab is bare and stoichiometric. A learned potential (PET-OMat) chose its cut and starting positions, from which r²SCAN relaxed it, with its middle held. A reconstruction may have been missed.", "The remaining notes are on the crystal's structure and ground state.", "The gap in r²SCAN is typically 20 to 30% too narrow, by our tests."], "structure": {"cell": {"a": 3.293, "c": 4.661}, "sites": [["B", "2g", 0, 0.5, 0.2624], ["As", "1a", 0, 0, 0], ["P", "1c", 0.5, 0.5, 0.5]], "relaxed_in": "r²SCAN", "starting_structure": "a calculated one from the Alexandria database", "slab": {"atoms": 28, "thickness_A": 23.1, "surface_cell": {"a": 3.29, "b": 4.66, "gamma": 90.0}}}, "values": {"mean_surface_energy_J_per_m2": 1.8, "ionisation_energy_eV": [5.35, 5.43], "electron_affinity_eV": [4.06, 4.13], "ionisation_energy_hse06_eV": [5.62, 5.69], "electron_affinity_hse06_eV": [3.82, 3.89], "empty_surface_states_below_conduction_bottom_eV": 0.85, "mean_tensile_surface_stress_averaged_over_directions_N_per_m": 0.1, "outer_atoms_move_out_from_slab_middle_A": [{"B": -0.39, "As": 0.21}, {"B": -0.33, "P": 0.08}]}, "ground_state": {"method": "r²SCAN", "program": "dft", "energy_above_hull_meV_per_atom": 29, "magnetic_order": "none"}, "run_times": {"this_property": ["The learned potential PET-OMat, first guess at the structure, which DFT may not use (4 atoms): 6 s on 4 vCPUs (AMD EPYC).", "The learned potential PET-OMat, screening and relaxations of candidate slabs, 4 runs (at most 128 atoms): from 38 s (1 face) to 3.7 min (12 faces) on 16 vCPUs (AMD EPYC), summing to 6.3 min.", "r²SCAN single point, 15 runs: from 8 s (20 atoms, 63 k-points, cell with vacuum) to 97 s (64 atoms, 85 k-points, cell with vacuum) on 16 vCPUs, summing to 7.5 min.", "r²SCAN single point, 15 runs: from 4 s (4 atoms, 280 k-points) to 29 s (8 atoms, 2,125 k-points) on 4 vCPUs (AMD EPYC), summing to 3.1 min.", "r²SCAN relaxation in a fixed cell, 5 runs (cell with vacuum): from 7 s (20 atoms, 20 k-points, 5 steps) to 32 s (80 atoms, 15 k-points, 4 steps) on 16 vCPUs, summing to 92 s.", "r²SCAN relaxation in a fixed cell (24 atoms, 16 k-points, cell with vacuum, 6 steps): 18 s on 4 vCPUs (AMD EPYC).", "r²SCAN single point with band energies, 2 runs (cell with vacuum): 18 s (28 atoms, 63 k-points, bands at 37 k-points) and 56 s (80 atoms, 28 k-points, bands at 18 k-points) on 16 vCPUs (AMD EPYC).", "r²SCAN single point with band energies, 2 runs (4 atoms, bands at 1 k-point): 3 s (256 k-points) and 3 s (245 k-points) on 4 vCPUs (AMD EPYC).", "HSE06 single point with band energies (4 atoms, 256 k-points, bands at 3 k-points): 9 s on 16 vCPUs (AMD EPYC).", "HSE06 single point, 3 runs (cell with vacuum): from 16 s (20 atoms, 20 k-points) to 68 s (56 atoms, 8 k-points) on 16 vCPUs (AMD EPYC), summing to 1.8 min.", "Together these used 5.2 vCPU-hours.", "These runs were for 7 cuts of its faces together."]}}